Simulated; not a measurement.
{"formula": "Pu3Al", "space_group": "Pm-3m", "property": "electric field gradients and quadrupole couplings", "method": {"name": "r²SCAN", "program": "dft", "known_error": "In our tests on 74 crystals, none a known magnet or with a U, 83 quadrupole couplings lay typically 10% from the measured ones, but small ones can be far off, and in four salts with nearly degenerate d orbitals Fe's Mössbauer splittings were mostly 1.6 to 3 times too large."}, "notes": ["The gradients are for atoms at rest. Vzz is the tensor's principal value of largest size, in 10²¹ V/m², and η its asymmetry.", "Nothing at Pu counts as a value, since the f shell may be partly filled, and this calculation can't be relied on for which of its orbitals are filled.", "Vzz at other sites: Al 0 by symmetry.", "Spin–orbit coupling is left out, which can move the gradients at and beside Pu. In our tests it moved some heavy elements' by next to nothing, and Bi's in Bi₂Se₃ by over half.", "The gradients are those of the magnetic state, whose order, uneven filling of the orbitals or slight distortion can give a site a gradient or an asymmetry that the structure's symmetry forbids.", "The remaining notes are on the crystal's structure and ground state.", "A partly filled 5f shell has several states in r²SCAN, and a calculation can end in one that is up to 0.1 eV per atom above the lowest, with another gap and another ranking of the magnetic orders. In our tests, r²SCAN's volumes for metals with moments on plutonium ran from 6% too small to 10% too large.", "The ground state's moments on plutonium are the spins alone, without the orbital moments that spin–orbit coupling brings. The real moments on plutonium, and their order, may be quite different, and in many such metals they vanish.", "DFT can miss strong correlation in the 5f bands of plutonium, so the real states at the Fermi level may be quite different.", "r²SCAN can give a metal moments that are too large, or that the real one lacks, and can choose the wrong order."], "caution": "Some of these results are doubtful; see the notes after them.", "structure": {"cell": {"a": 4.645}, "sites": [["Pu", "3c", 0, 0.5, 0.5], ["Al", "1a", 0, 0, 0]], "relaxed_in": "r²SCAN", "starting_structure": "a calculated one from the Open Quantum Materials Database"}, "values": {"sites": null}, "ground_state": {"method": "r²SCAN", "program": "dft", "energy_above_hull_meV_per_atom": 0, "magnetic_order": "ferromagnetic"}, "notes_on_the_results": {"notes": ["At Pu, Vzz = +42.6 along ⟨100⟩ and η = 0.", "At another element's site that isn't called unsure, a coarser mesh of k-points may change the gradient by up to a quarter, or by 0.04 × 10²¹ V/m² where it is small.", "The remaining notes are on the crystal's structure and ground state.", "Spin–orbit coupling takes the ground state's density of states at the Fermi level from 0.66 to 1.03 per eV per atom. So large a change may come from a sharp peak, and is then unreliable."]}, "run_times": {"this_property": ["r²SCAN single point with electric field gradients (4 atoms, 9,826 k-points, spin-polarised, 800 eV cutoff): 2.1 min on 16 vCPUs (AMD EPYC).", "r²SCAN single point with electric field gradients (4 atoms, 4,000 k-points, spin-polarised, 800 eV cutoff): 3.0 min on 4 vCPUs (AMD EPYC).", "Together these used 46 vCPU-minutes."]}}